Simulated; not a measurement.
{"formula": "Lu2MgSe4", "space_group": "Fd-3m", "property": "effective masses", "method": {"name": "r²SCAN+rVV10 without spin–orbit coupling or phonons, as the bare bands' conductivity masses, averaged over each edge's carriers at 300 K", "program": "The DFT code and BoltzTraP2 26.3.1", "known_error": "In our tests against HSE06 with spin–orbit coupling, r²SCAN's mean masses were 8% off for the electrons of 12 semiconductors and 13% off for the holes of nine, which were mostly too light."}, "notes": ["The distance to the next band is the least at one k-point, among the states within 0.1 eV of the edge.", "Spin–orbit coupling splits a degenerate valence top, and in our tests on nine cubic crystals made the holes' density-of-states mass 1.8 times lighter.", "The remaining notes are on the crystal's structure and ground state.", "The gap in r²SCAN+rVV10 is typically 20 to 30% too narrow, by our tests."], "caution": "The crystal's structure or ground state is in some doubt; see the notes after the results.", "structure": {"origin_choice": 2, "cell": {"a": 11.406}, "sites": [["Lu", "16c", 0, 0, 0], ["Mg", "8b", 0.375, 0.375, 0.375], ["Se", "32e", 0.2447, 0.2447, 0.2447]], "relaxed_in": "r²SCAN+rVV10", "starting_structure": "a calculated one from the Materials Project"}, "values": {"electron_mass_mₑ": 0.4, "electron_density_of_states_mass_mₑ": 0.38, "effective_density_of_conduction_states_at_300_K_per_cm3": 6e+18, "conduction_bottom_at": "Γ", "distance_to_the_next_conduction_band_eV": 0.51, "hole_mass_mₑ": 0.89, "hole_density_of_states_mass_mₑ": 2.1, "effective_density_of_valence_states_at_300_K_per_cm3": 7.4e+19, "valence_top_at": "Γ", "distance_to_the_next_valence_band_eV": 0.0}, "ground_state": {"method": "r²SCAN+rVV10", "program": "dft", "energy_above_hull_meV_per_atom": 0, "magnetic_order": "none"}, "notes_on_the_results": {"notes": ["Three bands meet at the valence top.", "The remaining notes are on the crystal's structure and ground state.", "Learned potentials relaxed some other structures of this formula and put them higher, and DFT didn't calculate them, so one may still be lower."]}, "run_times": {"this_property": ["r²SCAN+rVV10 single point with band energies (14 atoms, 3×3×3 k-mesh, bands at 10 k-points): 11 s on 4 vCPUs (AMD EPYC).", "r²SCAN+rVV10 single point with band energies, 5 runs (14 atoms, 3×3×3 k-mesh): from 10 s (bands at 56 k-points) to 30 s (bands at 320 k-points) on 16 vCPUs (AMD EPYC), summing to 90 s.", "BoltzTraP2, band interpolation and Boltzmann transport (14 atoms, 4 bands, 191 irreducible k-points): 6 s on 4 vCPUs (AMD EPYC).", "Together these used 25 vCPU-minutes."]}}